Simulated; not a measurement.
{"formula": "YCoNiB2", "space_group": "I-4m2", "property": "relaxed structure and formation energy", "method": {"name": "r²SCAN", "program": "dft", "known_error": "On alloys and other crystals with few anions or none in our tests, it missed measured formation enthalpies by 0.05 eV per atom and volumes by 1.5% on average. Its competing phases and elements may have used any of our builds. Put on one zero, their energies agreed within 0.13 meV per atom in nine of ten, but about one magnetic run in fifty ended in another state."}, "notes": ["A learned potential took the relaxation's first steps, and DFT finished it. No distortion of lower symmetry was looked for, except any that an order of spins or orbitals brings, so the crystal may be unstable against one.", "The hull is built from a list of measured and predicted phases of these elements, in the same method. Most of those were relaxed by a learned potential and then loosely by DFT, which in a few left the potential's cell as it was.", "In our tests the cohesive energies of 22 transition metals missed by 0.4 eV per atom on average, and a compound carries its elements' errors in proportion.", "The states at the Fermi level are averaged over about 0.1 eV.", "Our list of phases has no other structure of this formula, so none was compared.", "r²SCAN puts the magnetic metals Cr, Fe and Co too low in energy beside many of their compounds, so one that has been made can seem unstable, most of all where that element is among its competing phases. In our tests, the formation energies of CoSb, Co₂P, Zr₂Co, HfCo₂, FeGe, FeSi and Cr₃Si lay about 0.1 to 0.2 eV per atom above measured ones, but those of Pt's alloys with Cr or Fe (CrPt₃, FePt, FePt₃ and Fe₃Pt) lay about as far below."], "values": {"formation_energy_eV_per_atom": -0.51, "energy_above_hull_meV_per_atom": 50, "cohesive_energy_eV_per_atom": 5.69, "band_gap_eV": 0.0, "states_at_fermi_level_per_eV_per_atom": 0.42, "unenhanced_sommerfeld_coefficient_mJ_per_K2_per_mol_of_atoms": 1.0, "density_g_per_cm3": 6.47, "volume_Å3_per_atom": 11.71, "magnetic_order": "none", "dimensions_of_bonding": 3, "is_polar": false, "nearest_neighbours_Å": {"Co–B": 2.01, "Ni–B": 2.01, "Y–B": 2.83}, "neighbours": {"Y": "8 B at 2.83 Å, 4 Co at 2.98 Å, 4 Ni at 2.98 Å and 4 Y at 3.48 Å [YB₈ cube; 2 more B at 3.43 Å]", "Co": "4 B at 2.01 Å, 4 Ni at 2.46 Å and 4 Y at 2.98 Å [CoB₄ tetrahedron, angles 105 to 120°]", "Ni": "4 B at 2.01 Å, 4 Co at 2.46 Å and 4 Y at 2.98 Å [NiB₄ tetrahedron, angles 105 to 120°]", "B": "2 Co at 2.01 Å, 2 Ni at 2.01 Å and 4 Y at 2.83 Å"}, "shortest_distances_of_other_pairs_Å": {"Co–Co": 3.48, "Ni–Ni": 3.48}, "lowest_mixture_of_other_formulas": [{"formula": "YCo2B2", "space_group": "I4/mmm", "share_of_atoms": 0.5, "formation_energy_eV_per_atom": -0.526, "structure_is_from": "the Materials Project"}, {"formula": "YNi2B2", "space_group": "C2/c", "share_of_atoms": 0.5, "formation_energy_eV_per_atom": -0.594, "structure_is_from": "the Materials Project"}], "energy_above_that_mixture_meV_per_atom": 50}, "structure": {"cell": {"a": 3.482, "c": 9.659}, "sites": [["Y", "2a", 0, 0, 0], ["Co", "2c", 0, 0.5, 0.25], ["Ni", "2d", 0, 0.5, 0.75], ["B", "4e", 0, 0, 0.3548]], "relaxed_in": "r²SCAN", "before_relaxation": {"source": "a calculated one from the Alexandria database", "space_group": "I-4m2", "cell": {"a": 3.505, "c": 9.631}, "sites": [["Y", "2a", 0, 0, 0], ["Co", "2c", 0, 0.5, 0.25], ["Ni", "2d", 0, 0.5, 0.75], ["B", "4e", 0, 0, 0.3581]]}}, "notes_on_the_results": {"notes": ["The formation energy is relative to hcp Y (ferromagnetic in r²SCAN, unlike the real metal; the moments lower that metal by about 40 meV per Y atom), ferromagnetic fcc Co (lower in r²SCAN than its usual form), ferromagnetic fcc Ni and α-rhombohedral B.", "No lower state came from starting with parallel or opposed spins."]}, "run_times": {"relaxation_and_ground_state": ["The learned potential PET-OMat, first guess at the structure, which DFT may not use (5 atoms): 7 s on 4 vCPUs (Intel Xeon).", "r²SCAN single point, 8 runs: from 6 s (5 atoms, 576 k-points, light settings) to 23 s (10 atoms, 288 k-points, spin-polarised, light settings) on 4 vCPUs, summing to 96 s.", "r²SCAN single point (10 atoms, 288 k-points, spin-polarised, light settings): 13 s on 16 vCPUs (AMD EPYC).", "r²SCAN relaxation (5 atoms, 800 k-points, 6 steps): 22 s on 4 vCPUs (Intel Xeon).", "r²SCAN single point with band energies (5 atoms, 800 k-points, bands at 348 k-points): 15 s on 4 vCPUs (Intel Xeon).", "Together these used 13 vCPU-minutes."]}}